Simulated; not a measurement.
{"formula": "Sr5Mo2N7", "space_group": "P-1", "property": "point defect", "of": {"defect": "P on N's site", "site": ["N", "2i", 0.0318, 0.5518, 0.8234]}, "method": {"name": "r²SCAN supercell at one k-point, searched from several starting structures in PBEsol, corrected for its size, and set against HSE06's band edges", "program": "VASP 6.6.1, with our DFT code for the band edges and the permittivity, and pydefect 0.10.1 for the correction"}, "notes": ["An electron that might trap itself beside it wasn't sought. Only the nearest neighbours are listed, so longer bonds may be left out.", "The remaining notes are on the crystal's structure and ground state.", "The gap in r²SCAN is typically 20 to 30% too narrow, by our tests."], "caution": "Some of these results are doubtful; see the notes after them.", "values": {"host_band_gap_eV": 2.09, "stable_charges": [0], "transition_levels": [], "formation_energy_with_fermi_level_at_valence_band_top_eV": {"0": 0.64}, "formation_energy_with_fermi_level_in_mid_gap_eV": 0.64, "growth_for_these_energies": {"favours_the_defect": "most", "chemical_potentials_from_elements_at_0_K_eV": {"P": -1.08, "N": -1.09}, "in_equilibrium_with": ["solid MoP from the Materials Project", "solid Sr₅P₄ (structure by analogy)", "solid Sr₃P₃N₇ from OQMD"]}}, "structure": {"cell": {"a": 6.453, "b": 9.26, "c": 9.316, "alpha": 64.71, "beta": 83.38, "gamma": 89.38}, "sites": [["Sr", "2i", 0.0959, 0.2087, 0.4241], ["Sr", "2i", 0.2057, 0.4158, 0.6483], ["Sr", "2i", 0.237, 0.0115, 0.0595], ["Sr", "2i", 0.3473, 0.5904, 0.1746], ["Sr", "2i", 0.3972, 0.845, 0.7383], ["Mo", "2i", 0.0783, 0.3563, 0.0252], ["Mo", "2i", 0.3802, 0.785, 0.4134], ["N", "2i", 0.0318, 0.5518, 0.8234], ["N", "2i", 0.0892, 0.8082, 0.9645], ["N", "2i", 0.15, 0.6729, 0.3989], ["N", "2i", 0.2694, 0.9491, 0.4584], ["N", "2i", 0.3476, 0.2991, 0.0514], ["N", "2i", 0.451, 0.1359, 0.783], ["N", "2i", 0.4672, 0.3465, 0.4223]], "relaxed_in": "r²SCAN", "starting_structure": "a measured one from the Crystallography Open Database"}, "ground_state": {"method": "r²SCAN", "program": "our DFT code", "energy_above_hull_meV_per_atom": 0, "magnetic_order": "none"}, "notes_on_the_results": {"notes": ["Charges from +2 to −2 were calculated, in a supercell of 56 atoms whose images lie 9.9 Å apart. There, at one mean-value k-point, away from Γ, VASP relaxed 17 defect structures with PBEsol, and then, with r²SCAN, the best at each charge that the defect held. A relaxation stops, often at its first step in the second functional, once it is predicted to gain under 4 meV more in the first or 8 meV in the second, and that gain is counted. One that runs out of steps may have up to 50 meV left. The size correction (after Kumagai and Oba) uses a static permittivity of 12.0 to 18.0 by axis. Of three sites it is on the one that is lowest at a charge of 0, by 0.26 and 0.54 eV in PBEsol. Its other charges were started only there, and on another site its levels may differ. Of the seven sites that N has, only three were calculated.", "Aligned by the mean electrostatic potential, HSE06's valence-band top lies 0.43 eV below r²SCAN's, and its conduction-band bottom 0.24 eV above r²SCAN's, whose gap is 1.42 eV with the supercell's settings. Unless it is said below, a deep level stays put while those edges move, so its depth changes by that edge's shift.", "At a charge of 0, it has 2 Mo at 2.29 to 2.34 Å and 1 Sr at 2.80 Å, where N had 2 Mo at 2.00 to 2.03 Å and 1 Sr at 2.61 Å, and lies 0.4 Å off the site. At a charge of +1 the defect has the localised hole. It is shared by two Mo that were already bonded, and hold 37% of its orbital each. Their bond lengthens from 2.69 to 2.73 Å. The first Mo's 4 bonds to N, of 1.82 to 2.03 Å, shorten by 0.02 Å.", "The following capture's numbers are only for information, and aren't settled, since the energy of one of its two charges isn't. At a charge of +1 the defect can capture an electron from the conduction-band bottom, which frees 1.79 eV. The atoms then move, by 1.5 amu^½ Å in mass-weighted distance, and give 0.39 eV to phonons, so the emission peaks at 1.40 eV. Of that relaxation, 0.18 eV is the correction for the cell's size, mostly for the ions' polarisation beyond it. The motion and its forces are only those within the cell. By the forces that set off that motion, the phonons' mean energy is 74 meV, and so the Huang–Rhys factor is 5.2. That makes the band 0.40 eV wide at half its height in the cold, and 0.42 eV at 300 K. The two states' parabolas cross 1.3 eV up, which is the classical barrier to capture without light. Any error in HSE06's gap passes into these energies.", "A hole traps itself beside it by 0.30 eV, and in the perfect crystal by 0.34 eV, so the defect hardly binds it, and the energy and levels at a charge of +1 aren't counted.", "These numbers aren't settled, and are only for information. With the Fermi level at the valence-band top, the formation energy came out at 0.34 eV at a charge of +1. A localised carrier's energy is from an orbital of the distorted cell without it, and moves with its band edge from r²SCAN to HSE06. Counted from the valence-band top, the runs put the level (+1/0) at 0.30 eV.", "N₂ is taken as no richer than at 1000 K and 1 bar, and all else is at 0 K. The supercell's shape and volume were held, and the strain around this P reaches its images, so the formation energies may be too high or too low."], "on_the_method": {"known_error": "This sort of defect wasn't checked systematically, but donors' levels deeper than 0.1 eV were 0.4 eV from measured ones on average, and anion vacancies' 0.6 eV; formation energies were 0.5 eV off for Schottky and Frenkel pairs, nearly all in halides, and a like calculation of neutral oxygen vacancies was 0.8 eV off."}}, "run_times": {"this_property": ["Our DFT code, r²SCAN single point (28 atoms, 24 k-points): 8 s on 16 vCPUs (AMD EPYC).", "Our DFT code, HSE06 single point with band energies (28 atoms, 36 k-points, bands at 2 k-points): 4.9 min on 32 vCPUs (AMD EPYC).", "Our DFT code, r²SCAN single point with band energies (28 atoms, 48 k-points, bands at 4 k-points): 15 s on 16 vCPUs (AMD EPYC).", "Our DFT code, r²SCAN DFPT Γ-point phonons, permittivity and Born charges with their ground state (28 atoms, 48 k-points, further k-points of its own for the field's response): 3.7 min on 16 vCPUs (AMD EPYC).", "pydefect, finite-size charge corrections, 22 runs: 2 to 5 s each on 4 vCPUs (AMD EPYC), summing to 69 s.", "Its runs, timed or not, include those on the perfect crystal, and any on an element, but not those behind its hull of competing phases."]}}